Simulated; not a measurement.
{"formula": "Cs3RbHg2Cl8", "space_group": "P-3m1", "property": "Bader charges", "method": {"name": "r²SCAN+rVV10, with Bader's analysis of the density", "program": "our DFT code", "known_error": "In our tests on over 100 crystals, our DFT code's and VASP's mean charges of an element differed by 0.01 e in the median, and by about 0.3 e at most, in perchlorates, where our DFT code's match a calculation with all the electrons."}, "notes": ["Sites are numbered by element in the order of the structure's list, and are given only where an element's atoms differ by 0.05 e or more.", "A Bader charge is not an oxidation state: in a salt it's usually smaller, and in an alloy it also counts how the atoms share the space.", "Our own script averages the atoms' charges, and gives any maximum of the density on a bond between two like atoms of a non-metal or metalloid to those atoms.", "The values leave out spin–orbit coupling.", "The remaining notes are on the crystal's structure and ground state.", "The gap of a halide in r²SCAN+rVV10 is typically 25 to 35% too narrow, by our tests."], "values": {"mean_charges_e": {"Cs": 0.89, "Rb": 0.84, "Hg": 0.88, "Cl": -0.66}, "charges_of_unlike_sites_e": {"Cl1": -0.58, "Cl2": -0.69}, "mean_basin_volumes_Å3": {"Cs": 42.6, "Rb": 24.9, "Hg": 25.3, "Cl": 37.3}}, "structure": {"cell": {"a": 7.647, "c": 9.994}, "sites": [["Cs", "1a", 0, 0, 0], ["Cs", "2d", "1/3", "2/3", 0.4011], ["Rb", "1b", 0, 0, 0.5], ["Hg", "2d", "1/3", "2/3", 0.8349], ["Cl", "2d", "1/3", "2/3", 0.0736], ["Cl", "6i", 0.1699, 0.8301, 0.7032]], "relaxed_in": "r²SCAN+rVV10", "starting_structure": "a calculated one from the Alexandria database"}, "ground_state": {"method": "r²SCAN+rVV10", "program": "our DFT code", "energy_above_hull_meV_per_atom": 76, "magnetic_order": "none"}, "run_times": {"this_property": ["Our DFT code, r²SCAN+rVV10 single point with Bader charges (14 atoms, 100 k-points): 32 s on 4 vCPUs (Intel Xeon)."]}}